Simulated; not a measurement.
{"material": "amorphous Ta₆₁Si₃₄Hf₅ oxide", "family": "amorphous high-κ oxides", "design": {"base": "Ta", "second": "Hf", "second_percent": 5, "third": "Si", "third_percent": 34, "fourth": null, "fourth_percent": 0, "nitrogen": 0}, "nominal_atomic_percent": {"Hf": 1.51, "O": 69.74, "Si": 10.29, "Ta": 18.46}, "method": "One cell of this glass, which learned potentials quenched from the melt and DFT then relaxed. One cell's values scatter about the glass's. Springs kept the hot anions from pairing. So fast a quench leaves more disorder than a real glass has, and the composition may really crystallise or unmix. VASP then calculated the cells in r²SCAN+rVV10 at one k-point, without spin. A cell counts as relaxed if no force is over 0.15 eV/Å. A learned potential proposes how the ions follow a strain or a field, and directions in which it slides are pinned. That can leave one cell's modulus a fifth too high. The moduli are Voigt's averages, an upper bound. Neighbours are counted within 1.32 times the cation's usual distance to its three nearest anions, and their means are over the cations. The mean bond length averages each kind of bond's median. The formation energy is from the elements' crystals and molecules, whose runs had their own cutoff and k-meshes, with no correction. The electrons' responses are plain r²SCAN's. The spectrum is of independent electrons on a finer mesh, with the empty bands raised by HSE06's shift. Tauc's line is fitted where α is 30,000 to 200,000 per cm, and no gap is given where it ends well below the cells' lowest transitions. The index is at 633 nm, from ε∞ in a finite field, with that spectrum's dispersion.", "check_against_measurements": {"summary": "Against measurements on dense films and bulk glasses of oxides and oxynitrides, this method's mean error, and its root-mean-square error in a change, were: density 1% low and 5% (45 cases); Young's modulus 18% low and 21% (29 cases); index 1% high and 3% (34 cases); dielectric constant κ 3% low and 37% (76 cases); Tauc gap 13% low and 23% (31 cases, and 1 with no value). Over amorphous materials of all sorts, they were 1% high and 2% for 50 bond lengths, and 1% high and 13% for 53 coordination numbers. No formation energy or thermal conductivity was compared.", "properties": {"density": {"bar": "met", "least_change_taken_as_resolved": "12%"}, "Young's modulus": {"bar": "missed, with an error in a change of 21% (23% among films), against a bar of 11% and 64% for predicting no change", "least_change_taken_as_resolved": "26%"}, "refractive index": {"bar": "missed, with an error in a change of 4.1% among films, against a bar of 3.5% and 19% for predicting no change", "least_change_taken_as_resolved": "7%"}, "dielectric constant κ": {"bar": "missed, with an error in a change of 37% (45% among films), against a bar of 15% and 90% for predicting no change", "least_change_taken_as_resolved": "57%"}, "Tauc gap": {"bar": "missed, with an error in a change of 23%, against a bar of 9% and 39% for predicting no change", "least_change_taken_as_resolved": "26%"}, "mean bond length": {"bar": "missed, with an error in a change of 2.7% among films, against a bar of 2% and 22% for predicting no change", "least_change_taken_as_resolved": "4%"}, "mean coordination number": {"bar": "missed, with an error in a change of 13% (15% among films), against a bar of 10% and 69% for predicting no change", "least_change_taken_as_resolved": "17%"}}}, "atoms_in_the_cell": {"Hf": 2, "O": 69, "Si": 10, "Ta": 18}, "density_g_per_cm3": 6.023, "youngs_modulus_gpa": 74.595, "mean_coordination": 5.1, "mean_bond_length_angstrom": 1.876, "formation_energy_ev_per_atom": -3.017, "static_dielectric_constant": 11.57, "refractive_index": 1.907, "tauc_gap_ev": 4.87, "bulk_modulus_gpa": 48.311, "shear_modulus_gpa": 30.014, "electronic_dielectric_constant": 3.515, "hse06_gap_between_levels_at_gamma_ev": 5.04, "failures": [], "structure_from_the_learned_potential": {"cubic_cell_side_angstrom": 11.171, "positions_angstrom": {"Hf": [[0.412, 3.117, 2.793], [7.859, 6.186, 3.444]], "O": [[7.99, 8.991, 9.401], [10.72, 9.313, 7.309], [0.843, 3.474, 4.884], [2.446, 4.441, 10.688], [3.482, 3.55, 5.7], [3.547, 6.03, 1.744], [2.992, 10.423, 2.394], [2.027, 5.44, 6.789], [0.763, 7.976, 2.421], [9.414, 1.668, 1.677], [9.477, 11.042, 10.923], [4.125, 0.534, 0.554], [2.94, 10.121, 5.432], [2.773, 9.543, 11.157], [3.306, 6.516, 8.999], [7.381, 3.321, 1.682], [10.469, 3.5, 6.781], [1.902, 7.157, 11.166], [9.647, 6.995, 3.605], [5.652, 10.326, 2.367], [4.685, 8.154, 1.37], [9.629, 3.727, 3.138], [3.762, 5.727, 4.134], [5.834, 5.187, 6.902], [11.015, 9.212, 9.923], [6.144, 6.801, 4.851], [4.557, 9.921, 7.718], [7.794, 10.227, 3.981], [10.623, 6.653, 6.754], [10.869, 2.063, 10.733], [0.934, 6.017, 4.143], [4.848, 3.759, 0.945], [10.116, 7.947, 0.563], [7.163, 10.65, 7.026], [7.805, 2.901, 8.008], [0.653, 10.384, 1.089], [7.223, 4.37, 10.139], [1.5, 1.837, 1.67], [6.788, 7.964, 2.903], [0.149, 4.263, 1.008], [7.892, 9.552, 1.241], [7.881, 1.728, 3.779], [1.916, 0.84, 10.2], [5.325, 6.021, 10.938], [1.032, 2.921, 8.901], [3.986, 1.304, 7.017], [0.323, 5.639, 9.216], [9.721, 4.047, 9.476], [7.868, 4.696, 4.886], [5.61, 9.733, 10.097], [5.881, 5.483, 2.626], [8.476, 5.327, 7.504], [8.263, 2.029, 10.428], [7.96, 5.912, 1.424], [6.378, 7.809, 7.36], [4.045, 7.077, 6.552], [6.53, 2.323, 5.934], [9.313, 0.993, 5.943], [11.104, 1.431, 3.918], [5.167, 3.115, 3.73], [4.273, 8.588, 4.049], [0.271, 8.38, 4.972], [1.828, 10.188, 8.391], [5.59, 0.225, 4.881], [3.391, 1.167, 4.18], [10.9, 0.435, 8.671], [1.695, 7.892, 7.245], [1.279, 0.917, 6.485], [2.372, 3.865, 3.015]], "Si": [[0.239, 8.055, 6.545], [7.081, 9.555, 2.667], [0.647, 1.483, 9.489], [8.242, 3.329, 9.478], [8.514, 2.684, 2.63], [0.06, 7.325, 3.744], [5.604, 6.746, 6.361], [9.462, 1.418, 0.111], [0.232, 10.043, 8.58], [2.779, 6.719, 7.493]], "Ta": [[0.547, 4.164, 10.381], [6.342, 9.482, 8.212], [4.186, 4.228, 2.598], [3.418, 6.019, 10.891], [2.218, 4.835, 4.983], [9.022, 9.257, 10.911], [4.589, 2.101, 5.297], [7.286, 4.088, 6.533], [3.002, 10.895, 7.084], [4.077, 10.518, 3.879], [2.196, 0.359, 0.873], [6.614, 4.83, 0.691], [11.075, 1.853, 5.702], [0.796, 8.545, 0.624], [10.298, 5.067, 7.736], [4.565, 9.859, 0.468], [7.589, 0.542, 5.233], [4.795, 7.15, 3.003]]}}, "structure_relaxed_by_dft": {"cubic_cell_side_angstrom": 11.128, "positions_angstrom": {"Hf": [[0.385, 3.097, 2.785], [7.852, 6.141, 3.413]], "O": [[7.969, 8.915, 9.342], [10.653, 9.313, 7.286], [0.83, 3.458, 4.868], [2.411, 4.403, 10.682], [3.484, 3.564, 5.714], [3.54, 6.022, 1.757], [2.971, 10.395, 2.368], [1.902, 5.38, 6.809], [0.776, 7.984, 2.404], [9.448, 1.716, 1.687], [9.453, 10.988, 10.908], [4.167, 0.554, 0.567], [2.889, 10.07, 5.409], [2.787, 9.527, 11.09], [3.267, 6.447, 8.972], [7.343, 3.312, 1.664], [10.353, 3.477, 6.704], [1.943, 7.139, 0.008], [9.622, 6.976, 3.579], [5.628, 10.286, 2.382], [4.681, 8.126, 1.372], [9.57, 3.743, 3.159], [3.763, 5.67, 4.121], [5.813, 5.108, 6.882], [10.978, 9.181, 9.888], [6.098, 6.739, 4.827], [4.544, 9.844, 7.668], [7.785, 10.161, 3.976], [10.528, 6.665, 6.724], [10.864, 2.073, 10.692], [0.952, 6.045, 4.153], [4.794, 3.792, 0.892], [10.092, 7.904, 0.561], [7.146, 10.573, 6.97], [7.791, 2.83, 7.979], [0.674, 10.386, 1.04], [7.192, 4.351, 10.075], [1.514, 1.857, 1.647], [6.772, 7.915, 2.904], [0.103, 4.274, 1.038], [7.839, 9.507, 1.228], [7.841, 1.7, 3.745], [1.968, 0.911, 10.11], [5.339, 6.057, 10.884], [0.998, 2.987, 8.825], [3.989, 1.294, 7.006], [0.278, 5.68, 9.221], [9.691, 4.022, 9.425], [7.834, 4.667, 4.861], [5.615, 9.686, 10.044], [5.872, 5.45, 2.602], [8.446, 5.301, 7.498], [8.251, 2.022, 10.424], [7.967, 5.9, 1.39], [6.328, 7.721, 7.328], [3.979, 6.947, 6.512], [6.518, 2.28, 5.911], [9.273, 0.97, 5.934], [11.055, 1.408, 3.903], [5.165, 3.098, 3.713], [4.256, 8.553, 4.058], [0.243, 8.409, 4.948], [1.825, 10.138, 8.38], [5.56, 0.22, 4.85], [3.361, 1.178, 4.172], [10.858, 0.467, 8.648], [1.668, 7.865, 7.213], [1.287, 0.908, 6.487], [2.346, 3.866, 3.018]], "Si": [[0.207, 8.054, 6.518], [7.059, 9.508, 2.664], [0.674, 1.533, 9.417], [8.217, 3.296, 9.441], [8.471, 2.683, 2.626], [0.068, 7.341, 3.726], [5.552, 6.658, 6.339], [9.466, 1.406, 0.124], [0.227, 10.032, 8.551], [2.711, 6.655, 7.479]], "Ta": [[0.51, 4.185, 10.369], [6.332, 9.404, 8.168], [4.166, 4.206, 2.586], [3.428, 5.967, 10.866], [2.192, 4.813, 4.98], [8.99, 9.195, 10.866], [4.573, 2.101, 5.291], [7.296, 4.046, 6.517], [2.993, 10.846, 7.063], [4.047, 10.483, 3.867], [2.232, 0.395, 0.829], [6.597, 4.836, 0.668], [11.025, 1.827, 5.693], [0.823, 8.54, 0.597], [10.283, 5.049, 7.699], [4.583, 9.818, 0.468], [7.552, 0.521, 5.221], [4.785, 7.113, 3.023]]}}, "run_times": ["melt and quench on the learned potential PET-MAD-S 1.6 (with VASP's single points, to correct its pressure), 6 runs (96 to 99 atoms): 6,084 to 6,690 s each on 4 vCPUs (AMD EPYC).", "r²SCAN+rVV10 relaxation in VASP, 6 runs (96 to 99 atoms): 508 to 1,295 s each on 16 vCPUs (AMD EPYC, Intel Xeon).", "r²SCAN response to a field in VASP, 4 runs (96 to 99 atoms): 1,828 to 2,428 s each on 16 vCPUs (AMD EPYC, Intel Xeon).", "r²SCAN+rVV10 force constants in VASP, 4 runs (96 to 99 atoms): 330 to 727 s each on 16 vCPUs (AMD EPYC).", "r²SCAN+rVV10 elastic constants in VASP, 5 runs (96 to 99 atoms): 598 to 1,299 s each on 16 vCPUs (AMD EPYC, Intel Xeon).", "HSE06 levels in VASP, 4 runs (96 to 99 atoms): 120 to 323 s each on 16 vCPUs (AMD EPYC, Intel Xeon).", "r²SCAN optical spectrum in VASP, 4 runs (96 to 99 atoms): 344 to 905 s each on 16 vCPUs (AMD EPYC, Intel Xeon).", "r²SCAN+rVV10 elastic constants in VASP, with no result: 1,116 s on 16 vCPUs (Intel Xeon)."]}